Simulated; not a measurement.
{"material": "amorphous Al₄₉Si₃₂Hf₁₉ oxynitride with 20% N", "family": "amorphous high-κ oxides", "design": {"base": "Al", "second": "Si", "second_percent": 32, "third": "Hf", "third_percent": 19, "fourth": null, "fourth_percent": 0, "nitrogen": 20}, "nominal_atomic_percent": {"Al": 18.88, "Hf": 7.32, "N": 12.29, "O": 49.18, "Si": 12.33}, "method": "One cell of this glass, which learned potentials quenched from the melt and DFT then relaxed. One cell's values scatter about the glass's. Springs kept the hot anions from pairing. So fast a quench leaves more disorder than a real glass has, and the composition may really crystallise or unmix. VASP then calculated the cells in r²SCAN+rVV10 at one k-point, without spin. A cell counts as relaxed if no force is over 0.15 eV/Å. A learned potential proposes how the ions follow a strain or a field, and directions in which it slides are pinned. That can leave one cell's modulus a fifth too high. The moduli are Voigt's averages, an upper bound. Neighbours are counted within 1.32 times the cation's usual distance to its three nearest anions, and their means are over the cations. The mean bond length averages each kind of bond's median. The formation energy is from the elements' crystals and molecules, whose runs had their own cutoff and k-meshes, with no correction. The electrons' responses are plain r²SCAN's. The spectrum is of independent electrons on a finer mesh, with the empty bands raised by HSE06's shift. Tauc's line is fitted where α is 30,000 to 200,000 per cm, and no gap is given where it ends well below the cells' lowest transitions. The index is at 633 nm, from ε∞ in a finite field, with that spectrum's dispersion.", "check_against_measurements": {"summary": "Against measurements on dense films and bulk glasses of oxides and oxynitrides, this method's mean error, and its root-mean-square error in a change, were: density 1% low and 5% (45 cases); Young's modulus 18% low and 21% (29 cases); index 1% high and 3% (34 cases); dielectric constant κ 3% low and 37% (76 cases); Tauc gap 13% low and 23% (31 cases, and 1 with no value). Over amorphous materials of all sorts, they were 1% high and 2% for 50 bond lengths, and 1% high and 13% for 53 coordination numbers. No formation energy or thermal conductivity was compared.", "properties": {"density": {"bar": "met", "least_change_taken_as_resolved": "12%"}, "Young's modulus": {"bar": "missed, with an error in a change of 21% (23% among films), against a bar of 11% and 64% for predicting no change", "least_change_taken_as_resolved": "26%"}, "refractive index": {"bar": "missed, with an error in a change of 4.1% among films, against a bar of 3.5% and 19% for predicting no change", "least_change_taken_as_resolved": "7%"}, "dielectric constant κ": {"bar": "missed, with an error in a change of 37% (45% among films), against a bar of 15% and 90% for predicting no change", "least_change_taken_as_resolved": "57%"}, "Tauc gap": {"bar": "missed, with an error in a change of 23%, against a bar of 9% and 39% for predicting no change", "least_change_taken_as_resolved": "26%"}, "mean bond length": {"bar": "missed, with an error in a change of 2.7% among films, against a bar of 2% and 22% for predicting no change", "least_change_taken_as_resolved": "4%"}, "mean coordination number": {"bar": "missed, with an error in a change of 13% (15% among films), against a bar of 10% and 69% for predicting no change", "least_change_taken_as_resolved": "17%"}}}, "atoms_in_the_cell": {"Al": 18, "Hf": 7, "N": 12, "O": 47, "Si": 12}, "density_g_per_cm3": 4.475, "youngs_modulus_gpa": 137.606, "mean_coordination": 4.595, "mean_bond_length_angstrom": 1.855, "formation_energy_ev_per_atom": -2.794, "static_dielectric_constant": 10.546, "refractive_index": 1.824, "tauc_gap_ev": 5.08, "bulk_modulus_gpa": 107.231, "shear_modulus_gpa": 53.496, "electronic_dielectric_constant": 3.251, "hse06_gap_between_levels_at_gamma_ev": 5.018, "failures": [], "structure_from_the_learned_potential": {"cubic_cell_side_angstrom": 10.369, "positions_angstrom": {"Al": [[9.68, 1.219, 2.516], [0.281, 9.437, 7.13], [3.051, 0.004, 8.484], [4.619, 1.901, 0.334], [8.455, 9.031, 2.474], [4.394, 3.241, 2.713], [3.207, 2.902, 7.669], [6.068, 6.996, 3.176], [1.792, 3.911, 4.687], [1.787, 2.809, 10.052], [9.016, 5.858, 2.843], [8.439, 1.151, 7.431], [7.355, 0.696, 0.071], [0.828, 7.726, 9.676], [5.358, 5.542, 7.675], [10.325, 3.628, 7.866], [1.995, 6.239, 7.228], [1.864, 4.991, 1.963]], "Hf": [[6.066, 8.269, 0.511], [5.401, 1.009, 6.047], [10.231, 0.052, 10.06], [4.112, 5.126, 4.969], [7.703, 8.383, 8.073], [6.38, 4.938, 0.3], [2.439, 0.147, 1.409]], "N": [[0.477, 5.781, 2.812], [8.463, 5.017, 1.104], [7.439, 7.078, 9.819], [1.823, 8.217, 3.938], [6.862, 1.975, 7.022], [0.406, 5.21, 7.182], [1.145, 1.341, 0.497], [4.452, 6.897, 3.963], [5.509, 3.763, 4.082], [8.783, 0.032, 1.302], [6.582, 8.754, 2.664], [2.915, 4.174, 3.258]], "O": [[6.074, 9.688, 6.87], [1.281, 10.294, 8.337], [3.768, 1.194, 7.31], [5.903, 0.499, 1.333], [8.854, 9.867, 7.002], [8.756, 7.393, 1.837], [0.96, 4.043, 0.709], [3.488, 2.897, 9.679], [3.678, 0.356, 10.112], [2.911, 3.48, 5.962], [5.717, 0.72, 4.104], [5.829, 7.376, 7.479], [9.549, 2.376, 6.703], [9.804, 8.66, 8.935], [8.493, 6.904, 7.054], [1.961, 5.787, 5.118], [0.786, 7.674, 6.933], [9.906, 6.699, 4.92], [8.892, 1.407, 4.125], [0.316, 3.177, 4.471], [0.852, 10.122, 5.626], [6.833, 4.428, 8.687], [8.663, 1.054, 9.178], [10.224, 6.416, 10.161], [4.147, 8.978, 5.471], [9.293, 2.687, 1.678], [3.725, 1.727, 1.965], [5.899, 6.412, 1.528], [4.865, 3.601, 7.64], [0.965, 0.378, 3.005], [9.573, 9.061, 3.776], [3.996, 9.49, 2.889], [1.284, 8.987, 0.476], [7.391, 5.87, 3.757], [6.801, 9.601, 9.552], [9.486, 3.541, 9.398], [8.245, 3.868, 5.011], [1.508, 2.928, 8.292], [6.087, 5.282, 5.993], [3.68, 8.859, 7.946], [5.348, 3.511, 1.204], [4.187, 8.037, 0.121], [6.175, 2.018, 9.644], [2.262, 6.838, 8.997], [4.756, 5.727, 9.435], [3.72, 5.94, 6.918], [2.907, 5.939, 0.986]], "Si": [[9.943, 6.509, 6.555], [6.249, 2.949, 8.248], [0.991, 6.688, 4.11], [3.525, 6.616, 10.079], [6.825, 4.555, 4.726], [5.579, 10.162, 2.806], [8.758, 6.577, 0.363], [4.846, 8.566, 6.924], [9.313, 2.645, 5.041], [9.64, 3.813, 0.605], [3.559, 8.311, 4.064], [0.686, 9.569, 4.148]]}}, "structure_relaxed_by_dft": {"cubic_cell_side_angstrom": 10.355, "positions_angstrom": {"Al": [[9.678, 1.221, 2.501], [0.288, 9.428, 7.113], [3.042, 0.002, 8.473], [4.611, 1.894, 0.331], [8.444, 9.019, 2.499], [4.394, 3.214, 2.72], [3.195, 2.901, 7.666], [6.062, 6.984, 3.18], [1.788, 3.903, 4.68], [1.773, 2.796, 10.044], [9.009, 5.858, 2.846], [8.438, 1.147, 7.419], [7.354, 0.699, 0.065], [0.818, 7.709, 9.656], [5.363, 5.537, 7.67], [10.309, 3.624, 7.85], [1.993, 6.229, 7.205], [1.87, 4.973, 1.953]], "Hf": [[6.069, 8.309, 0.533], [5.378, 1.031, 6.048], [10.215, 0.048, 10.053], [4.108, 5.11, 4.972], [7.685, 8.378, 8.056], [6.355, 4.944, 0.303], [2.45, 0.117, 1.404]], "N": [[0.484, 5.775, 2.798], [8.443, 5.018, 1.107], [7.416, 7.091, 9.81], [1.82, 8.214, 3.933], [6.859, 1.973, 7.015], [0.403, 5.197, 7.15], [1.143, 1.327, 0.514], [4.438, 6.881, 3.954], [5.511, 3.748, 4.078], [8.755, 0.025, 1.302], [6.575, 8.747, 2.712], [2.915, 4.149, 3.257]], "O": [[6.07, 9.686, 6.84], [1.278, 10.277, 8.332], [3.761, 1.192, 7.307], [5.892, 0.449, 1.316], [8.854, 9.854, 6.982], [8.74, 7.392, 1.839], [0.954, 4.03, 0.709], [3.477, 2.885, 9.666], [3.677, 0.354, 10.094], [2.901, 3.485, 5.966], [5.688, 0.737, 4.103], [5.823, 7.368, 7.47], [9.546, 2.369, 6.69], [9.781, 8.646, 8.928], [8.465, 6.895, 7.03], [1.972, 5.787, 5.107], [0.777, 7.664, 6.916], [9.889, 6.68, 4.901], [8.88, 1.389, 4.115], [0.324, 3.15, 4.437], [0.875, 10.134, 5.623], [6.82, 4.442, 8.673], [8.661, 1.057, 9.163], [10.205, 6.403, 10.15], [4.135, 8.975, 5.459], [9.268, 2.686, 1.676], [3.738, 1.698, 1.966], [5.901, 6.429, 1.523], [4.855, 3.599, 7.637], [0.967, 0.378, 2.993], [9.566, 9.046, 3.795], [3.987, 9.474, 2.885], [1.291, 8.964, 0.476], [7.385, 5.863, 3.756], [6.792, 9.606, 9.514], [9.464, 3.545, 9.377], [8.252, 3.864, 5.009], [1.499, 2.916, 8.282], [6.079, 5.267, 5.989], [3.679, 8.849, 7.939], [5.34, 3.505, 1.204], [4.186, 8.047, 0.131], [6.174, 2.018, 9.641], [2.258, 6.83, 8.982], [4.75, 5.731, 9.422], [3.72, 5.937, 6.913], [2.916, 5.927, 0.986]], "Si": [[9.915, 6.495, 6.539], [6.248, 2.951, 8.241], [0.994, 6.681, 4.093], [3.522, 6.623, 10.068], [6.827, 4.543, 4.722], [5.57, 10.148, 2.816], [8.733, 6.575, 0.359], [4.841, 8.559, 6.908], [9.311, 2.628, 5.03], [9.616, 3.818, 0.603], [3.551, 8.295, 4.059], [0.692, 9.568, 4.149]]}}, "run_times": ["melt and quench on the learned potential PET-MAD-S 1.6 (with VASP's single points, to correct its pressure), 6 runs (96 to 101 atoms): 10,241 to 10,900 s each on 4 vCPUs (AMD EPYC).", "r²SCAN+rVV10 relaxation in VASP, 6 runs (96 to 101 atoms): 216 to 3,542 s each on 16 vCPUs (AMD EPYC, Intel Xeon).", "r²SCAN response to a field in VASP, 4 runs (96 to 101 atoms): 949 to 1,003 s each on 16 vCPUs (AMD EPYC).", "r²SCAN+rVV10 force constants in VASP, 4 runs (96 to 101 atoms): 590 to 704 s each on 16 vCPUs (AMD EPYC, Intel Xeon).", "r²SCAN+rVV10 elastic constants in VASP, 6 runs (96 to 101 atoms): 551 to 1,048 s each on 16 vCPUs (AMD EPYC, Intel Xeon).", "HSE06 levels in VASP, 4 runs (96 to 101 atoms): 135 to 229 s each on 16 vCPUs (AMD EPYC).", "r²SCAN optical spectrum in VASP, 4 runs (96 to 101 atoms): 292 to 670 s each on 16 vCPUs (AMD EPYC, Intel Xeon)."]}